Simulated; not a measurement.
{"formula": "Ba2ZnSbO6", "space_group": "R-3m", "property": "Mössbauer parameters", "of": {"nucleus": "121Sb"}, "method": {"name": "r²SCAN", "program": "dft", "known_error": "In our tests its isomer shifts missed 16 measured ones by 0.5 mm/s on average, and its quadrupole couplings missed 83 measured ones of various elements, three of them Sb's, by 10% in the median."}, "notes": ["The parameters are for atoms at rest. Velocities are for the γ ray of 37.13 keV. The coupling is eQVzz, for the ground level's tabulated quadrupole moment Q of −543 mb (Stone, IAEA, INDC(NDS)-0833, 2021).", "The hyperfine field rests on the calculated magnetic order, leaves out its orbital and dipolar parts, and isn't given as a value. At Sb in Pd₂MnSb it was 15% too large (Phys. Rev. C 13, OSTI 7362589).", "The isomer shift is against InSb, from the density at the nucleus by a straight line that is fitted to the measured shifts of 16 sites. In our tests that line put InSb itself at +0.47 mm/s, and not at zero. How well it ranks similar crystals hasn't been tested.", "Spin–orbit coupling is left out, which can move the gradients at and beside Sb. In our tests it moved some heavy elements' by next to nothing, and Bi's in Bi₂Se₃ by over half.", "The gradients are those of the magnetic state, whose order, uneven filling of the orbitals or slight distortion can give a site a gradient or an asymmetry that the structure's symmetry forbids.", "The remaining notes are on the crystal's structure and ground state.", "By the formula's charges, its anions' p bands have holes, which r²SCAN tends to spread too far. A real crystal would probably trap those, on single anions or between two, and so have a wider gap.", "r²SCAN can choose the wrong magnetic order, or give one to a crystal that really has none."], "caution": "The crystal's structure or ground state is in some doubt; see the notes after the results.", "structure": {"cell": {"a": 5.829, "c": 29.411}, "sites": [["Ba", "6c", 0, 0, 0.1258], ["Ba", "6c", 0, 0, 0.291], ["Zn", "3a", 0, 0, 0], ["Zn", "3b", 0, 0, 0.5], ["Sb", "6c", 0, 0, 0.4091], ["O", "18h", 0.1509, 0.8491, 0.4558], ["O", "18h", 0.1645, 0.8355, 0.6249]], "relaxed_in": "r²SCAN", "starting_structure": "a calculated one from the Alexandria database"}, "values": {"sites": {"Sb": {"isomer_shift_mm_per_s": 7.71, "quadrupole_coupling_mm_per_s": -0.44, "Vzz_1e21_V_per_m2": 1.0, "asymmetry": 0.03, "Vzz_axis": "along c", "contact_hyperfine_field_T": null}}}, "ground_state": {"method": "r²SCAN", "program": "dft", "energy_above_hull_meV_per_atom": 80, "magnetic_order": "antiferromagnetic"}, "notes_on_the_results": {"notes": ["At Sb the calculation gives a contact hyperfine field of size 5.7 T.", "By Löwdin's projections, Sb's valence shell holds 0.96 s and 1.84 p electrons, of which the p orbital along the axis of Vzz holds 0.62 electrons, and the two across it 0.61 each on average. These counts move charge from anions to cations, so they compare only between sites with like neighbours, and to about 0.03 electron. In our tests an imbalance of under 0.2 electron followed the gradient poorly. In a few test crystals an s electron was worth about −19 mm/s of shift, and a p electron +1.", "The remaining notes are on the crystal's structure and ground state.", "The ground state's band edges weren't searched for again with spin–orbit coupling, so its gap with that may be too wide."]}, "run_times": {"this_property": ["r²SCAN single point with electric field gradients (40 atoms, 100 k-points, spin-polarised): 89 s on 16 vCPUs (AMD EPYC).", "r²SCAN single point (40 atoms, 100 k-points, spin-polarised): 1.7 min on 16 vCPUs (AMD EPYC).", "Together these used 51 vCPU-minutes."]}}